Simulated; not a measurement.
{"film": "Ni", "face": "Ni(111)", "precursor": "Ni(EtCp)2", "co_reactants": ["O2"], "abbreviations": {"EtCpH": "1-ethylcyclopentadiene, C7H10", "EtCp": "ethylcyclopentadienyl, C7H9"}, "about": "A calculated cycle of thermal atomic layer deposition (ALD), in growth on one face of the film itself, so it says nothing of nucleation on another material. Its values are calculated, and use a measurement only where they say so. The precursor and the process may never have been tried, and volatility wasn't calculated. * marks an adsorbed species, (g) a gas and (s) a solid. Formulas show which atoms are joined, and no multiple bonds.", "caveat": "In rev-vdW-DF2's tests of this slab with Cl, CO and an adatom, a finer k-mesh than the energies' moved an energy of adsorption by up to 0.01 eV (0.8%), a wider cell (where the site was the same) by 0.007 eV (0.4%), and more held layers by 0.01 eV (0.6%), where the percentages are of those energies' mean size. r²SCAN+rVV10 makes the clean slab a stronger magnet than rev-vdW-DF2 does (0.81 μB an atom against 0.65), and can stand apart on it: counted from CH₄ and H₂, it puts a C atom 0.48 eV higher, against at most 0.13 on the pure metals without spin.", "series": ["Thermal ALD on Ni(111) with O2, in which the metal's precursor changes", "Thermal ALD on Ni(111) from Ni(EtCp)2, in which the co-reactant changes", "Thermal ALD from Ni(EtCp)2 and O2, in which the film or its face changes"], "conditions": "Ni(EtCp)2 at 10 Pa for 2 s, then O2 at 100 Pa for 10 s, each followed by 5 s in vacuum.", "method": {"slab": "The slab was cut from the crystal at rev-vdW-DF2's lattice (a = 3.497 Å), and is 6.1 Å thick, with its lowest 50% of atoms held. It's a magnet in rev-vdW-DF2, with up to 0.7 μB on an atom, and the learned potentials that proposed its structures take no spin.", "dft": "Plane-wave PAW DFT in our DFT code. Each adsorbed fragment and each step was calculated alone on a slab about 11 to 14 Å wide. Learned potentials proposed poses and paths, and rev-vdW-DF2 gave the structures and the adsorbates' harmonic vibrations. r²SCAN+rVV10, optB88-vdW and RPBE are single points on those. optB88-vdW is close kin to rev-vdW-DF2, so their agreement shows little. RPBE has no dispersion, and can leave a molecule unbound on those structures, which acts as a false barrier to its landing, so its kinetics means little for bulky precursors.", "network": "The steps were listed by rule: the loss of each ligand, the scissions of small fragments, chosen transfers of H and of ligands, and the ways to volatile products. A step outside that list may be faster. A metal complex or silane that any of our cycles doses is taken only in the pose in which it lands, even where a step makes it on the face. Some have a form that is lower by 0.2 to about 2 eV, so such a step can be far too slow. A larger ligand breaks down only by the one or two routes that a rough search with the learned potential PET-MAD found easiest, and takes H in one order. That choice matters: for one Ru precursor, adding other cycles' carbon fragments cut the growth 7 to 600 times, and the precursor's own deposition thousands of times.", "rates": "Harmonic transition-state theory, on the adsorbates' own modes less a saddle's lowest, with those under 50 cm⁻¹ raised to that, and ideal gases with their full entropy. There's no tunnelling, and equivalent paths count once. Diffusion and a molecule's landing in its adsorbed state are assumed to have no barrier. An atom joins or leaves a solid, with no barrier, as a bare adatom. On a flat face a lone one usually lies well above the solid, so the last ligand may leave more easily at a real step or island. A metal atom can also do so with one of the face's O, as at a kink, and in a further run with one halogen. Either can give etching, which may or may not be real. Where DFT's layers of a compound film's own elements, or of Al or Zn, gather into islands, atoms also pass straight between those and the solids, which can speed etching as well as growth, though a step's values are a lone adatom's. Other atoms first have to leave theirs.", "simulation": "Our own mean-field rate equations, with 15 sites a nm² and nothing fitted to measurements, ran from the clean face for up to 100 cycles. Residues can go on building up for thousands, so even a growth that isn't marked as still changing may later fall, or stop. By-products never return, one with a metal, Si or B but no C or H leaves no faster than its vapour pressure in that functional allows (where it isn't also a reactant, and the calculated solids and 100 Pa of O2 can make it up; RPBE's is often many powers of ten above the others', and can give false etching), and the face keeps its structure. In a cycle, residues stay on top and block the face, and a solid that their chemical potentials favour is only noted. The precursor was also run by itself, on the steps that all its cycles on this face share, and once more with its metal's carbides, nitrides, oxides and phosphides free to grow and one atomic layer of the film within reach. Any carbon of its own can also become graphite, with no barrier, in a third such run, and in no other. In those three its own O, and its N except on a nitride, are crowded as its other fragments are. No other solid has a surface of its own, so the model can miss the growth of an oxide that ends a real window. The cycles ended sooner only where they repeated exactly, or were very slow to integrate. Any others are marked as still changing if their deposit varied by over 5% plus 0.005 atoms a nm² in the last 30, unless they swing. A swing's mean can depend on the time steps. Bare foreign adatoms that are under 1e-20 a site name no solid, unless the face also holds islands of them, or bare carbon chains.", "crowding": "A fragment's binding weakens as in DFT's layers of it, or of one with the same two or more atoms other than H, and steeply beyond the densest, which a small cell can make too sharp for a large ligand. Any other, and NH3, is raised by the layer's spreading pressure times its van der Waals footprint, and if it's volatile by at most its binding. Any attraction in DFT's layers is left out, unless single atoms gather into islands. A gas with a calculated vapour pressure counts as volatile above 1e-4 Pa, a sharp switch that can itself start or stop the growth. Only this cycle's own layers lend their curves, so another cycle on this face may crowd the same fragment differently. A molecule that may lie on top of the layer takes almost no room, so one that evaporates slowly can pile up past a layer. A metal complex's saddle is raised as its reactants are, and any other by the mean of its two sides. There are no hydrogen bonds between unlike species, so NH3 and H2O are hindered too much. In 5678 of our rev-vdW-DF2 calculations of a fragment or a saddle in a layer of another, made after this rule was chosen, the mean rise was 0.52 eV, and 0.80 eV by this rule, whose mean error was 0.50 eV (77% of the rises' mean size). 40% of those layers were of O, CO, Cl or F, and 75% on pure metals. A full layer can jam, since a step's products need their whole size in it, which can give a false lack of growth. Growth can be very sensitive to those sizes: making one residue 7% smaller cut one cycle's a hundredfold, and giving fragments that differ only in H their own sizes, in place of one, moved some onsets by over 200 K, in several functionals alike. The model also assumes that H crowds only H, that bare metal atoms crowd only each other, that a co-reactant's own O, N, halogen, Si, B, Al or Zn species crowd only each other (but for O beside a halide or oxide precursor), and that all the rest crowd each other. In DFT's layers those groups do crowd each other. The assumption stands in for a real layer's defects and for reactions on top of it, so the groups' amounts can add up to more than a real face holds. One further run has a single group. Where a layer was calculated in two cells, and its lone fragment binds more strongly in the wider one than in the narrower, that gain is left out, as is any smaller repulsion."}, "checks_against_measurements": ["This model missed our pass mark against published processes (70% of each outcome right, and temperatures within 50 K, better than guessing their median and 75% in order). So did an earlier version, whose cases guided its changes. It ran at its own doses, on flat faces, and is fitted to no case, but wasn't built blind to any. Growth counted, self-limited or not, at any temperature that the paper tried, unless one foreign solid stayed favoured. The figures are rev-vdW-DF2's. Its new cases are too few for a pass. Of 6 processes that grew the metal, it grew it in 3, but all of those are just old cases with one more dose. In 6 that grew an oxide or a nitride, it grew no metal, but nothing else either. For 7 precursors, its temperatures of decomposition were a mean 219 K from the published ones (42% of the absolute temperature; +162 K with its sign), or 120 K (23%; +40 K) if their carbon can become graphite, against 85 K for guessing their median. Many of the published ones are only upper bounds, and one is disputed. On the old cases, which are no test of the changes, it grew the metal in 19 of the 24 that did (RPBE in 4, and rev-vdW-DF2 in 2 if every adsorbate crowds every other), and wrongly in 3 of the 11 that didn't. It was off by 78 K (16%; +58 K) in 18 lowest reported temperatures of growth, against 47 K for guessing, and by 267 K (50%; +255 K) in 8 of decomposition, or 126 K (24%; +37 K) with graphite, against 86 K. Temperatures outside 50 to 650 °C count as those ends, and without graphite 9 of the 15 precursors didn't decompose below 650 °C. Most of the processes that grew the metal burn the ligands of Ru, Rh or Ir, and none confirms the model's growth from a chloride, or of a silicide or an aluminide.", "The model also missed our pass mark on published processes for Co, Cu, Ni, Pt, W and four nitrides, with no silicide or aluminide among them. They were listed beforehand, but the model was then changed after runs on closely related cycles, and a few weren't calculated. In rev-vdW-DF2 it grew the metal in 13 of 15 that did (7 if every adsorbate crowds every other, and 4 in RPBE), though two of those were only a Cu precursor's own decomposition. The count stayed at 13 until more of nitrogen's steps were added, which made it 14, but that came after these results had been seen, so the gain is no test. It grew the metal in just 2 of 12 more that had been set aside as poorer tests. It grew a conducting nitride in 2 of 10 that did, and only from 450 °C. Of 28 that gave an oxide, another nitride or nothing, it wrongly grew the conductor in 11 (4 with that crowding), and nothing in 14. With O₂ or O₃ as the only co-reactant, all 12 processes of Co, Cu, Ni and W really gave oxides, but it gave the metal in 7. It was off by a mean 122 K (23% of the absolute temperature; +89 K with its sign) in 11 lowest reported temperatures of growth, most of all on the nitrides, against 79 K for guessing their median. In 11 temperatures of decomposition, many only bounds and none on Cu or Ni, it was off by 264 K (51%; +264 K), or 135 K (26%; +84 K) with graphite, against 66 K. Those figures count as 650 °C the 2 that didn't grow below that, and the 7 that didn't decompose (1 with graphite).", "Against the tabulated enthalpies of 26 whole reactions of 12 precursors (halides, carbonyls and RuO₄), for each molecule of precursor, the mean absolute error was 1.57 eV (47% of the mean size) in rev-vdW-DF2, 1.59 (47%) in r²SCAN+rVV10, 1.94 (57%) in optB88-vdW and 1.76 (52%) in RPBE. Every one was too far uphill in every method, so the methods' spread doesn't show this error. VASP repeated three of them in all but RPBE, and was a further 0.05 to 0.36 eV uphill (2% to 13% of the error). In rev-vdW-DF2, 93 differences between them of over 0.3 eV (5.1 on average) were 15% off, and 95% had the right sign. So rev-vdW-DF2 missed our pass mark (0.5 eV and 15%). For 3 that burn two precursors' ligands, the mean absolute error was 5.53 eV (8.9% of the mean size) in rev-vdW-DF2, 4.46 (7.1%) in r²SCAN+rVV10, 5.67 (9.1%) in optB88-vdW and 4.88 (7.8%) in RPBE. So rev-vdW-DF2 missed our pass mark (the same).", "Against 15 barriers of small molecules on Ru, Rh, Ir and NiAl, derived from measurements (three are those of functionals that match molecular beams, one of them RPBE), the mean absolute error was 0.41 eV (46% of the mean size) in rev-vdW-DF2, 0.50 (55%) in r²SCAN+rVV10, 0.35 (39%) in optB88-vdW and 0.16 (18%) in RPBE. On average rev-vdW-DF2 put the 7 from the gas 0.56 eV (77%) too low, the 5 splittings on the surface 0.29 eV (31%) too low and the 3 recombinations 0.28 eV (22%) too high. In rev-vdW-DF2, 29 differences between them of over 0.2 eV (0.87 on average) were 58% off, and 86% had the right sign. So rev-vdW-DF2 missed our pass mark (0.2 eV and 25%, with differences under 50% off and 85% right in sign). RPBE met it. Trends between faces are barely tested. No measured case had a halogen, a precursor or a large ligand, or was on Mo or a silicide.", "Against 9 binding energies of H, O and small molecules on Ru, Rh and Ir, derived from measurements, the mean absolute error was 0.33 eV (29% of the mean size) in rev-vdW-DF2, 0.49 (43%) in r²SCAN+rVV10, 0.33 (29%) in optB88-vdW and 0.29 (25%) in RPBE. In rev-vdW-DF2, all of them were too strong. RPBE's error is mostly that of NH₃ and two alkanes, which it binds too weakly or not at all. In rev-vdW-DF2, 7 differences between them of over 0.2 eV (0.61 on average) were 25% off, and 100% had the right sign. So rev-vdW-DF2 missed our pass mark (0.2 eV and 25%, with differences under 50% off and 85% right in sign). Trends between faces are barely tested. No measured case had a halogen, a precursor or a large ligand, or was on Mo or a compound."], "this_network": {"fragments": 81, "steps": {"with a saddle": 144, "with an estimated top": 4}, "layers": 11}, "how_steps_are_given": "Each functional's list is the reaction energy and the barrier (electronic, in eV), and log10 of the rate constant per second at 200, 300 and 400 °C. All are for the bare face, and count from reactants that lie apart, so crowding changes them. A rate is the constant times each reactant's coverage, and a landing's is for one site at its dose's pressure. The bonds and the prefactor are rev-vdW-DF2's, and the prefactor goes with the electronic barrier at 300 °C. The lists of fastest steps rank only scissions, chosen transfers and desorption, and not additions or most other reverse steps, which may be faster.", "cycle": {"simulation": "rev-vdW-DF2's at 300 °C", "outcome": "self-limited growth", "its last cycle's balance for each Ni atom, to two figures, without traces but with side reactions, which an endless supply of gas can make huge": "Ni(EtCp)2(g) + 13 O2(g) → Ni(s) + 12 CO2(g) + 2.3 CO(g) + 7.8 H2(g) + 1.2 H2O(g)", "route": "One closed route along that cycle's net flows, for one unit of Ni. Others run beside it, so its net reaction needn't be the balance.", "net": {"reaction": "Ni(EtCp)2(g) + 14 O2(g) → Ni(s) + 14 CO2(g) + 9 H2(g)", "electronic energy, and free energy at 200, 300 and 400 °C with each gas at 1 bar, in eV": {"rev-vdW-DF2": [-55.26, -60.59, -61.45, -62.33], "r²SCAN+rVV10": [-53.63, -58.96, -59.81, -60.7], "optB88-vdW": [-55.63, -60.96, -61.81, -62.69], "RPBE": [-54.84, -60.17, -61.02, -61.91]}, "agreement": "The functionals agree on the sign at 300 °C, where they differ by up to 2.00 eV, or 3% of its mean size.", "by_other_methods": {"about": "Enthalpy at 298 K, partly from measurement. The gases and the solid's free atoms are in each method, in Gaussians, with rev-vdW-DF2's vibrations. The atoms condense by their elements' measured enthalpies of sublimation (CRC Handbook, 2000), and a compound forms from its elements in rev-vdW-DF2. It has no spin–orbit coupling, whose lowering of a heavy atom would put deposition further downhill. No rate or simulation uses it. Against the tabulated enthalpies of 12 reductions of gaseous halides and oxides by H₂, the mean absolute error was 0.46 eV (20% of the mean size) in ωB97M-V, 0.55 (23%) in ωB97M(2) and 0.35 (15%) in CCSD(T). So ωB97M-V missed our pass mark (0.5 eV and 15%). On the 26 reactions by which the slabs' methods were checked, the mean absolute error was 0.72 eV (21% of the mean size) in ωB97M-V, 0.85 (25%) in ωB97M(2) and 0.32 (9.4%) in CCSD(T). On the 3 that burn ligands, the mean absolute error was 1.68 eV (2.7% of the mean size) in ωB97M-V, 1.68 (2.7%) in ωB97M(2) and 0.32 (2.1%) in CCSD(T) (on the 1 that gave a value). No scored case had Rh or Ir. The double hybrid ωB97M(2) can break down on Ni and Co complexes: it gives 4.0 eV for Ni(CO)4 → Ni + 4 CO, over twice CCSD(T)'s 1.9. No scored case had Co.", "enthalpy_at_25_°C_eV": {"ωB97M-V": -57.77, "ωB97M(2)": -57.44}}}, "doses": [{"dose": "Ni(EtCp)2", "sum": "Ni(EtCp)2(g) + 4 O* → Ni(s) + 2 CCHCHCHC* + 6 H2(g) + 4 CO*", "steps": [{"step": "Ni(EtCp)2(g) → Ni(EtCp)2*", "rev-vdW-DF2": [-2.01, 0.0, 3.7, 3.7, 3.6], "r²SCAN+rVV10": [-1.93, 0.0, 3.7, 3.7, 3.6], "optB88-vdW": [-2.01, 0.0, 3.7, 3.7, 3.6], "RPBE": [0.13, 0.13, -4.0, -3.6, -3.4]}, {"step": "Ni(EtCp)2* → Ni(cyclo[C(CHCH3)CHCHCHCH])(EtCp)* + H*", "rev-vdW-DF2": [-1.76, 0.45, 9.6, 10.2, 10.7], "r²SCAN+rVV10": [-1.85, 0.47, 9.5, 10.1, 10.6], "optB88-vdW": [-1.5, 0.59, 8.2, 9.1, 9.7], "RPBE": [-0.08, 0.79, 6.1, 7.3, 8.2], "bonds_at_the_saddle": "C–H 1.46 Å", "log10_prefactor": 14.2}, {"step": "Ni(cyclo[C(CHCH3)CHCHCHCH])(EtCp)* → Ni(EtCp)* + cyclo[C(CHCH3)CHCHCHCH]*", "rev-vdW-DF2": [-0.31, 8.8, 9.6, 10.2], "r²SCAN+rVV10": [-0.16, 0.47, 7.8, 8.8, 9.5], "optB88-vdW": [-0.51, 0.21, 10.7, 11.1, 11.5], "RPBE": [-1.31, 0.09, 11.9, 12.1, 12.3], "bonds_at_the_saddle": "Ni–C 2.59 Å", "log10_prefactor": 13.0}, {"step": "Ni(EtCp)* + O* → NiO(EtCp)*", "rev-vdW-DF2": [0.17, 0.35, 9.0, 9.6, 10.1], "r²SCAN+rVV10": [-0.05, 0.24, 10.1, 10.5, 10.9], "optB88-vdW": [0.17, 0.33, 9.1, 9.8, 10.2], "RPBE": [0.24, 0.41, 8.3, 9.1, 9.6], "bonds_at_the_saddle": "Ni–O 2.38 Å", "log10_prefactor": 12.7}, {"step": "NiO(EtCp)* → NiO* + (EtCp)*", "note": "Its top is the highest of several saddles.", "rev-vdW-DF2": [0.23, 0.54, 7.4, 8.3, 8.9], "r²SCAN+rVV10": [0.44, 0.77, 4.9, 6.2, 7.1], "optB88-vdW": [0.36, 0.64, 6.3, 7.4, 8.1], "RPBE": [0.82, 1.32, -1.0, 1.4, 3.0], "bonds_at_the_saddle": "Ni–C 3.07 Å", "log10_prefactor": 13.0}, {"step": "(EtCp)* → cyclo[C(CHCH3)CHCHCHCH]* + H*", "rev-vdW-DF2": [-0.3, 0.35, 10.4, 10.8, 11.1], "r²SCAN+rVV10": [-0.27, 0.36, 10.3, 10.7, 11.0], "optB88-vdW": [-0.25, 0.43, 9.5, 10.1, 10.5], "RPBE": [0.04, 0.65, 7.2, 8.2, 8.8], "bonds_at_the_saddle": "C–H 1.45 Å", "log10_prefactor": 13.9}, {"step": "cyclo[C(CHCH3)CHCHCHCH]* → cyclo[C(CHCH2)CHCHCHCH]* + H*", "times": "2", "rev-vdW-DF2": [-0.19, 0.54, 8.6, 9.3, 9.9], "r²SCAN+rVV10": [0.45, 9.5, 10.1, 10.6], "optB88-vdW": [-0.06, 0.68, 7.0, 8.1, 8.8], "RPBE": [0.11, 0.76, 6.2, 7.4, 8.2], "bonds_at_the_saddle": "C–H 1.42 Å", "log10_prefactor": 14.1}, {"step": "cyclo[C(CHCH2)CHCHCHCH]* → cyclo[C(CHCH)CHCHCHCH]* + H*", "times": "2", "rev-vdW-DF2": [-0.01, 0.61, 7.6, 8.6, 9.3], "r²SCAN+rVV10": [-0.03, 0.65, 7.2, 8.2, 8.9], "optB88-vdW": [0.05, 0.68, 6.9, 8.0, 8.7], "RPBE": [0.09, 0.71, 6.6, 7.7, 8.5], "bonds_at_the_saddle": "C–H 1.73 Å", "log10_prefactor": 14.0}, {"step": "cyclo[C(CHCH)CHCHCHCH]* → cyclo[C(CHC)CHCHCHCH]* + H*", "times": "2", "rev-vdW-DF2": [-0.04, 0.58, 8.1, 9.0, 9.6], "r²SCAN+rVV10": [0.05, 0.62, 7.6, 8.6, 9.3], "optB88-vdW": [-0.01, 0.61, 7.7, 8.7, 9.4], "RPBE": [0.02, 0.64, 7.4, 8.4, 9.2], "bonds_at_the_saddle": "C–H 1.77 Å", "log10_prefactor": 14.1}, {"step": "cyclo[C(CHC)CHCHCHCH]* → CHCHCHCHCCHC*", "times": "2", "rev-vdW-DF2": [0.61, 0.86, 4.5, 6.0, 7.1], "r²SCAN+rVV10": [0.55, 0.95, 3.5, 5.2, 6.4], "optB88-vdW": [0.67, 0.94, 3.7, 5.4, 6.5], "RPBE": [0.71, 0.96, 3.5, 5.2, 6.4], "bonds_at_the_saddle": "C–C 2.02 Å", "log10_prefactor": 13.6}, {"step": "CHCHCHCHCCHC* → CCHCHCHCCHC* + H*", "times": "2", "rev-vdW-DF2": [-0.1, 0.5, 8.9, 9.7, 10.3], "r²SCAN+rVV10": [-0.09, 0.49, 8.9, 9.7, 10.3], "optB88-vdW": [-0.1, 0.52, 8.6, 9.5, 10.1], "RPBE": [-0.09, 0.53, 8.5, 9.4, 10.0], "bonds_at_the_saddle": "C–H 1.70 Å", "log10_prefactor": 14.1}, {"step": "CCHCHCHCCHC* → CCHCHCHC* + CHC*", "times": "2", "rev-vdW-DF2": [-0.25, 0.89, 4.8, 6.4, 7.5], "r²SCAN+rVV10": [-0.1, 1.02, 3.4, 5.2, 6.5], "optB88-vdW": [-0.3, 0.86, 5.1, 6.7, 7.7], "RPBE": [-0.55, 0.64, 7.4, 8.5, 9.3], "bonds_at_the_saddle": "C–C 1.98 Å", "log10_prefactor": 14.2}, {"step": "NiO* → Ni(s) + O*, as at a kink, with no saddle by assumption", "reaction_energy_eV": {"rev-vdW-DF2": -1.32, "r²SCAN+rVV10": -1.31, "optB88-vdW": -1.27, "RPBE": -1.27}}, {"step": "CCHCHCHC* + O* → CCHCHCHCO*", "times": "2", "rev-vdW-DF2": [0.65, 1.5, -2.3, 0.4, 2.4], "r²SCAN+rVV10": [0.62, 1.42, -1.5, 1.1, 3.0], "optB88-vdW": [0.76, 1.52, -2.5, 0.3, 2.3], "RPBE": [0.84, 1.54, -2.7, 0.1, 2.1], "bonds_at_the_saddle": "C–O 1.83 Å", "log10_prefactor": 13.6}, {"step": "CCHCHCHCO* → CHCHCHC* + CO*", "times": "2", "rev-vdW-DF2": [-0.65, 0.47, 8.7, 9.5, 10.1], "r²SCAN+rVV10": [-0.56, 0.55, 7.8, 8.8, 9.5], "optB88-vdW": [-0.62, 0.49, 8.5, 9.4, 10.0], "RPBE": [-0.74, 0.42, 9.3, 10.0, 10.5], "bonds_at_the_saddle": "C–C 1.85 Å", "log10_prefactor": 13.7}, {"step": "CHCHCHC* → CCHCHC* + H*", "times": "2", "rev-vdW-DF2": [-0.07, 0.52, 8.8, 9.6, 10.2], "r²SCAN+rVV10": [-0.01, 0.53, 8.8, 9.6, 10.2], "optB88-vdW": [-0.05, 0.57, 8.3, 9.2, 9.9], "RPBE": [-0.03, 0.59, 8.2, 9.1, 9.7], "bonds_at_the_saddle": "C–H 1.60 Å", "log10_prefactor": 14.2}, {"step": "CCHCHC* + O* → CCHCHCO*", "times": "2", "rev-vdW-DF2": [0.28, 1.37, -0.8, 1.7, 3.5], "r²SCAN+rVV10": [0.48, 1.5, -2.2, 0.6, 2.5], "optB88-vdW": [0.19, 1.31, -0.2, 2.2, 3.9], "RPBE": [0.02, 1.25, 0.4, 2.7, 4.3], "bonds_at_the_saddle": "C–O 1.85 Å", "log10_prefactor": 13.7}, {"step": "CCHCHCO* → CHCHC* + CO*", "times": "2", "rev-vdW-DF2": [-0.67, 0.52, 8.0, 8.9, 9.5], "r²SCAN+rVV10": [-0.59, 0.46, 8.5, 9.4, 10.0], "optB88-vdW": [-0.57, 0.63, 6.8, 7.9, 8.7], "RPBE": [-0.63, 0.53, 7.8, 8.7, 9.4], "bonds_at_the_saddle": "C–C 1.81 Å", "log10_prefactor": 13.4}, {"step": "CHCHC* → CCHC* + H*", "times": "2", "rev-vdW-DF2": [0.14, 0.79, 6.0, 7.3, 8.2], "r²SCAN+rVV10": [0.15, 0.82, 5.6, 7.0, 7.9], "optB88-vdW": [0.19, 0.84, 5.3, 6.7, 7.7], "RPBE": [0.21, 0.87, 5.0, 6.5, 7.5], "bonds_at_the_saddle": "C–H 1.79 Å", "log10_prefactor": 14.2}, {"step": "CCHC* + CHC* → CCHCCHC*", "times": "2", "rev-vdW-DF2": [-0.48, 0.99, 2.5, 4.4, 5.7], "r²SCAN+rVV10": [-0.52, 1.02, 2.3, 4.2, 5.5], "optB88-vdW": [-0.52, 0.96, 2.9, 4.7, 6.0], "RPBE": [-0.51, 1.02, 2.2, 4.1, 5.5], "bonds_at_the_saddle": "C–C 2.15 Å", "log10_prefactor": 13.1}, {"step": "CCHCCHC* + H* → CCHCHCHC*", "times": "2", "rev-vdW-DF2": [-0.67, 0.56, 7.3, 8.4, 9.1], "r²SCAN+rVV10": [-0.57, 0.55, 7.4, 8.4, 9.2], "optB88-vdW": [-0.84, 0.58, 7.1, 8.2, 8.9], "RPBE": [-1.11, 0.56, 7.3, 8.3, 9.1], "bonds_at_the_saddle": "C–H 1.69 Å", "log10_prefactor": 13.3}, {"step": "2 H* → H2*, with no saddle by assumption", "times": "6", "note": "Many starts of H2* fell apart as they relaxed on the learned potential PET-MAD, so the simulation lets it split and rejoin with no saddle, beside any path that has one. DFT didn't test that.", "reaction_energy_eV": {"rev-vdW-DF2": 0.82, "r²SCAN+rVV10": 0.85, "optB88-vdW": 0.79, "RPBE": 0.76}}, {"step": "H2* → H2(g)", "times": "6", "rev-vdW-DF2": [0.26, 0.26, 11.8, 12.2, 12.4], "r²SCAN+rVV10": [0.35, 0.35, 10.9, 11.4, 11.7], "optB88-vdW": [0.2, 0.2, 12.5, 12.7, 12.9], "RPBE": [0.0, 0.0, 13.0, 13.1, 13.1], "log10_prefactor": 14.4}]}, {"dose": "O2", "sum": "2 CCHCHCHC* + 14 O2(g) + 4 CO* → 14 CO2(g) + 3 H2(g) + 4 O*", "steps": [{"step": "O2(g) → O2*", "times": "14", "rev-vdW-DF2": [-1.67, 0.0, 5.2, 5.1, 5.1], "r²SCAN+rVV10": [-1.82, 0.0, 5.2, 5.1, 5.1], "optB88-vdW": [-1.73, 0.0, 5.2, 5.1, 5.1], "RPBE": [-0.91, 0.0, 5.2, 5.1, 5.1]}, {"step": "O2* → 2 O*, with no saddle by assumption", "times": "14", "note": "Many starts of O2* fell apart as they relaxed on the learned potential PET-MAD, so the simulation lets it split and rejoin with no saddle, beside any path that has one. DFT didn't test that.", "reaction_energy_eV": {"rev-vdW-DF2": -3.28, "r²SCAN+rVV10": -3.46, "optB88-vdW": -3.27, "RPBE": -3.09}}, {"step": "CCHCHCHC* + O* → CCHCHCHCO*", "times": "2", "values": "as above"}, {"step": "CCHCHCHCO* → CHCHCHC* + CO*", "times": "2", "values": "as above"}, {"step": "CHCHCHC* → CCHCHC* + H*", "times": "2", "values": "as above"}, {"step": "CCHCHC* + O* → CCHCHCO*", "times": "2", "values": "as above"}, {"step": "CCHCHCO* → CHCHC* + CO*", "times": "2", "values": "as above"}, {"step": "CHCHC* → CHC* + CH*", "times": "2", "rev-vdW-DF2": [-0.06, 0.92, 3.9, 5.5, 6.7], "r²SCAN+rVV10": [-0.06, 0.89, 4.2, 5.8, 6.9], "optB88-vdW": [-0.04, 0.97, 3.3, 5.1, 6.3], "RPBE": [-0.03, 0.97, 3.3, 5.1, 6.3], "bonds_at_the_saddle": "C–C 2.00 Å", "log10_prefactor": 13.6}, {"step": "CHC* + H* → C2H2*", "times": "2", "rev-vdW-DF2": [-0.31, 0.82, 5.1, 6.6, 7.7], "r²SCAN+rVV10": [-0.29, 0.84, 4.9, 6.5, 7.6], "optB88-vdW": [-0.34, 0.83, 4.9, 6.5, 7.6], "RPBE": [-0.39, 0.85, 4.8, 6.3, 7.5], "bonds_at_the_saddle": "C–H 1.77 Å", "log10_prefactor": 13.8}, {"step": "C2H2* + O* → CHCHO*", "times": "2", "rev-vdW-DF2": [0.75, 1.7, -4.7, -1.6, 0.6], "r²SCAN+rVV10": [0.72, 1.69, -4.7, -1.5, 0.7], "optB88-vdW": [0.66, 1.69, -4.7, -1.5, 0.7], "RPBE": [0.51, 1.72, -4.9, -1.7, 0.5], "bonds_at_the_saddle": "C–O 1.77 Å", "log10_prefactor": 13.3}, {"step": "CHCHO* → HCO* + CH*", "times": "2", "rev-vdW-DF2": [0.09, 0.77, 4.8, 6.2, 7.2], "r²SCAN+rVV10": [0.4, 0.91, 3.4, 5.0, 6.2], "optB88-vdW": [0.11, 0.82, 4.3, 5.8, 6.8], "RPBE": [0.18, 0.85, 4.0, 5.5, 6.5], "bonds_at_the_saddle": "C–C 1.92 Å", "log10_prefactor": 13.0}, {"step": "CH* + O* → HCO*", "times": "4", "rev-vdW-DF2": [0.52, 1.46, -2.2, 0.5, 2.4], "r²SCAN+rVV10": [0.6, 1.5, -2.7, 0.2, 2.1], "optB88-vdW": [0.49, 1.47, -2.3, 0.4, 2.4], "RPBE": [1.47, -2.3, 0.5, 2.4], "bonds_at_the_saddle": "C–O 1.78 Å", "log10_prefactor": 13.4}, {"step": "HCO* → CO* + H*", "times": "6", "rev-vdW-DF2": [-1.26, 0.21, 11.3, 11.7, 11.9], "r²SCAN+rVV10": [-1.22, 0.16, 11.8, 12.1, 12.2], "optB88-vdW": [-1.21, 0.25, 10.9, 11.3, 11.6], "RPBE": [-1.31, 0.22, 11.2, 11.6, 11.8], "bonds_at_the_saddle": "C–H 1.17 Å", "log10_prefactor": 13.5}, {"step": "CO* + O* → CO2*", "times": "14", "rev-vdW-DF2": [1.13, 1.62, -3.8, -0.8, 1.4], "r²SCAN+rVV10": [1.22, 1.52, -2.7, 0.1, 2.1], "optB88-vdW": [1.07, 1.62, -3.7, -0.7, 1.4], "RPBE": [0.49, 1.59, -3.4, -0.5, 1.6], "bonds_at_the_saddle": "O–C 1.59 Å", "log10_prefactor": 13.5}, {"step": "CO2* → CO2(g)", "times": "14", "rev-vdW-DF2": [0.15, 0.15, 12.5, 12.6, 12.7], "r²SCAN+rVV10": [0.22, 0.22, 11.8, 12.0, 12.2], "optB88-vdW": [0.21, 0.21, 11.9, 12.1, 12.3], "RPBE": [-0.08, 0.0, 13.0, 13.1, 13.1], "log10_prefactor": 14.0}, {"step": "2 H* → H2*, with no saddle by assumption", "times": "3", "values": "as above"}, {"step": "H2* → H2(g)", "times": "3", "values": "as above"}]}]}, "competing_reactions": {"fastest_steps_of_each_reactant_and_ligand": {"Ni(EtCp)2*": [{"step": "Ni(EtCp)2* → Ni(cyclo[C(CHCH3)CHCHCHCH])(EtCp)* + H*", "values": "as above"}, {"step": "Ni(EtCp)2* + H* → Ni(EtCp)* + EtCpH*", "note": "Its top isn't a converged saddle, but is held where a learned potential's was.", "rev-vdW-DF2": [-1.13, 9.0, 9.7, 10.2], "r²SCAN+rVV10": [-1.09, 0.27, 10.2, 10.7, 11.0], "optB88-vdW": [-1.18, 0.39, 8.9, 9.6, 10.1], "RPBE": [-0.79, 0.63, 6.4, 7.5, 8.3], "log10_prefactor": 13.1}, {"step": "Ni(EtCp)2* → Ni(EtCp)* + (EtCp)*", "note": "Its top isn't a converged saddle, but is held where a learned potential's was.", "rev-vdW-DF2": [-1.78, 0.51, 7.3, 8.1, 8.7], "r²SCAN+rVV10": [-1.74, 0.47, 7.8, 8.5, 9.0], "optB88-vdW": [-1.75, 0.6, 6.3, 7.3, 8.0], "RPBE": [-1.42, 1.02, 1.9, 3.7, 4.9], "log10_prefactor": 12.6}, {"step": "Ni(EtCp)2* → Ni(EtCp)2(g)", "rev-vdW-DF2": [2.01, 2.01, -2.1, 1.6, 4.1], "r²SCAN+rVV10": [1.93, 1.93, -1.3, 2.2, 4.7], "optB88-vdW": [2.01, 2.01, -2.2, 1.5, 4.1], "RPBE": [-0.13, 0.0, 13.0, 13.1, 13.1], "log10_prefactor": 19.2}], "O2*": [{"step": "O2* → 2 O*", "rev-vdW-DF2": [-3.28, 0.04, 12.4, 12.4, 12.5], "r²SCAN+rVV10": [-3.46, 0.01, 12.7, 12.7, 12.7], "optB88-vdW": [-3.27, 0.04, 12.3, 12.4, 12.4], "RPBE": [-3.09, 0.07, 12.0, 12.1, 12.2], "bonds_at_the_saddle": "O–O 1.51 Å", "log10_prefactor": 12.7}, {"step": "O2* → O2(g)", "rev-vdW-DF2": [1.67, 1.67, -0.8, 2.2, 4.2], "r²SCAN+rVV10": [1.82, 1.82, -2.5, 0.8, 3.1], "optB88-vdW": [1.73, 1.73, -1.4, 1.7, 3.8], "RPBE": [0.91, 0.91, 7.3, 8.9, 10.0], "log10_prefactor": 16.9}], "(EtCp)*": [{"step": "(EtCp)* → cyclo[C(CHCH3)CHCHCHCH]* + H*", "values": "as above"}, {"step": "(EtCp)* + O* → cyclo[C(CHCH3)CHCHCHCH]* + OH*", "rev-vdW-DF2": [-0.07, 0.98, 3.8, 5.4, 6.5], "r²SCAN+rVV10": [-0.24, 0.84, 5.4, 6.7, 7.6], "optB88-vdW": [-0.07, 0.98, 3.9, 5.4, 6.6], "RPBE": [0.22, 1.08, 2.9, 4.6, 5.8], "bonds_at_the_saddle": "C–H 1.44 Å, H–O 1.14 Å", "log10_prefactor": 14.1}]}, "the_precursor_alone": {"about": "One dose and purge of the precursor on the clean face at 400 °C, in rev-vdW-DF2's simulation.", "gases_given_off_less_taken_up_per_nm2": {"H2(g)": 8.6, "Ni(EtCp)2(g)": -1.8}, "left_on_each_nm2": {"CCHCHCHC*": 4.9, "CCHCCHC*": 0.082}, "one_of_its_routes": "Ni(EtCp)2(g) → Ni(s) + 14/5 CCHCHCHC* + 24/5 H2(g)", "steps": [{"step": "Ni(EtCp)2(g) → Ni(EtCp)2*", "values": "as above"}, {"step": "Ni(EtCp)2* → Ni(cyclo[C(CHCH3)CHCHCHCH])(EtCp)* + H*", "values": "as above"}, {"step": "Ni(cyclo[C(CHCH3)CHCHCHCH])(EtCp)* → Ni(EtCp)* + cyclo[C(CHCH3)CHCHCHCH]*", "values": "as above"}, {"step": "Ni(EtCp)* → Ni* + (EtCp)*", "note": "Its top is the highest of several saddles.", "rev-vdW-DF2": [0.25, 0.63, 6.3, 7.3, 8.1], "r²SCAN+rVV10": [0.35, 0.67, 5.9, 6.9, 7.7], "optB88-vdW": [0.36, 0.71, 5.4, 6.6, 7.4], "RPBE": [0.85, 1.39, -1.8, 0.6, 2.4], "bonds_at_the_saddle": "Ni–C 2.78 Å", "log10_prefactor": 12.9}, {"step": "(EtCp)* → cyclo[C(CHCH3)CHCHCHCH]* + H*", "values": "as above"}, {"step": "cyclo[C(CHCH3)CHCHCHCH]* → cyclo[C(CHCH2)CHCHCHCH]* + H*", "times": "2", "values": "as above"}, {"step": "cyclo[C(CHCH2)CHCHCHCH]* → cyclo[C(CHCH)CHCHCHCH]* + H*", "times": "2", "values": "as above"}, {"step": "cyclo[C(CHCH)CHCHCHCH]* → cyclo[C(CHC)CHCHCHCH]* + H*", "times": "2", "values": "as above"}, {"step": "cyclo[C(CHC)CHCHCHCH]* → CHCHCHCHCCHC*", "times": "2", "values": "as above"}, {"step": "CHCHCHCHCCHC* → CCHCHCHCCHC* + H*", "times": "2", "values": "as above"}, {"step": "CCHCHCHCCHC* → CCHCHCHC* + CHC*", "times": "2", "values": "as above"}, {"step": "CHC* → CH* + C*", "times": "2/5", "rev-vdW-DF2": [0.44, 1.3, -0.6, 1.7, 3.4], "r²SCAN+rVV10": [0.66, 1.51, -2.8, -0.1, 1.8], "optB88-vdW": [0.42, 1.31, -0.7, 1.6, 3.3], "RPBE": [0.5, 1.35, -1.1, 1.3, 3.1], "bonds_at_the_saddle": "C–C 1.96 Å", "log10_prefactor": 13.2}, {"step": "CH* → C* + H*", "times": "2/5", "rev-vdW-DF2": [0.43, 1.3, 0.7, 3.0, 4.5], "r²SCAN+rVV10": [0.42, 1.27, 1.0, 3.2, 4.7], "optB88-vdW": [0.48, 1.36, 0.1, 2.5, 4.1], "RPBE": [0.58, 1.43, -0.7, 1.8, 3.5], "bonds_at_the_saddle": "C–H 1.73 Å", "log10_prefactor": 14.4}, {"step": "CHC* + C* → CCHC*", "times": "4/5", "rev-vdW-DF2": [-0.23, 1.04, 2.1, 4.0, 5.4], "r²SCAN+rVV10": [-0.21, 0.98, 2.7, 4.5, 5.8], "optB88-vdW": [-0.25, 1.03, 2.1, 4.1, 5.4], "RPBE": [-0.34, 0.99, 2.5, 4.4, 5.7], "bonds_at_the_saddle": "C–C 2.03 Å", "log10_prefactor": 13.1}, {"step": "CCHC* + CHC* → CCHCCHC*", "times": "4/5", "values": "as above"}, {"step": "CCHCCHC* + H* → CCHCHCHC*", "times": "4/5", "values": "as above"}, {"step": "2 H* → H2*, with no saddle by assumption", "times": "24/5", "values": "as above"}, {"step": "H2* → H2(g)", "times": "24/5", "values": "as above"}, {"step": "Ni* → Ni(s)", "reaction_energy_eV": {"rev-vdW-DF2": -1.17, "r²SCAN+rVV10": -1.26, "optB88-vdW": -1.11, "RPBE": -1.05}}]}, "by_thermodynamics": {"about": "Each reactant's most favourable overall reaction by itself or with the film, whatever its rate, among the calculated solids and this network's gases, by rev-vdW-DF2's free energy at 300 °C.", "Ni(EtCp)2": {"reaction": "Ni(EtCp)2(g) → Ni(s) + 19/2 C(s) + 9/2 CH4(g)", "electronic energy, and free energy at 200, 300 and 400 °C with each gas at 1 bar, in eV": {"rev-vdW-DF2": [-5.77, -7.82, -8.19, -8.54], "r²SCAN+rVV10": [-5.61, -7.66, -8.03, -8.39], "optB88-vdW": [-5.9, -7.95, -8.33, -8.68], "RPBE": [-4.84, -6.89, -7.26, -7.62]}, "agreement": "The functionals agree on the sign at 300 °C, where they differ by up to 1.07 eV, or 13% of its mean size."}, "O2": {"reaction": "2 Ni(s) + O2(g) → 2 NiO(s)", "electronic energy, and free energy at 200, 300 and 400 °C with each gas at 1 bar, in eV": {"rev-vdW-DF2": [-2.99, -2.14, -1.96, -1.79], "r²SCAN+rVV10": [-5.02, -4.16, -3.99, -3.82], "optB88-vdW": [-3.4, -2.54, -2.37, -2.2], "RPBE": [-2.08, -1.22, -1.05, -0.88]}, "agreement": "The functionals agree on the sign at 300 °C, where they differ by up to 2.94 eV, or 126% of its mean size."}}, "decomposition_in_the_gas": {"method": "Single points in Gaussian bases in our DFT code, on PBE0-D3(BJ) structures, for the single steps that a search with the learned potential OrbMol-v2 found likeliest. Saddles have transition-state theory's rates, and bonds that break without one a ceiling, from rejoining at every collision. The rates are for 10 Pa of the vapour in 100 Pa of N2, and are forward ones alone, so less is lost where the products rejoin. Surfaces, chains and routes of several steps aren't counted, and can be far faster. Against 5 measured rates of silanes' and aluminium alkyls' eliminations at high pressure, the rates were off by a mean factor of 18.1 in ωB97M-V, 19.8 in PBE0-D3(BJ) and 86.0 in r²SCAN-D4. As free-energy barriers, in ωB97M-V, 8 differences between them of over 0.2 eV (0.68 on average) were 29% off, and 100% had the right sign. So ωB97M-V missed our pass mark (tenfold, with differences under 50% off and 85% right in sign). No transition metal's rate was checked, nor the slowing at low pressure. These rates aren't in the simulation.", "Ni(EtCp)2": {"fastest_at_400_°C": "Ni(EtCp)2 → NiH(EtCp) + cyclo[C(CHCH3)CHCHCHCH]", "log10 of a ceiling on the calculated channels' forward rate per second at 200, 300 and 400 °C": {"ωB97M-V": [-12.8, -8.1, -4.6], "PBE0-D3(BJ)": [-11.4, -7.0, -3.7], "r²SCAN-D4": [-8.5, -4.0, -0.8], "ωB97M(2)": [-11.2, -6.0, -2.4]}}, "O2": {"fastest_at_400_°C": "O2 → 2 O", "log10 of a ceiling on the calculated channels' forward rate per second at 200, 300 and 400 °C": {"ωB97M-V": [-48.3, -38.7, -32.0], "PBE0-D3(BJ)": [-49.1, -39.4, -32.5], "r²SCAN-D4": [-51.4, -41.2, -34.1], "ωB97M(2)": [-47.9, -38.4, -31.7], "CCSD(T)": [-45.8, -36.6, -30.2]}}}}, "simulated_growth": {"about": "Simulated every 25 °C. Growth is the metal's atoms a nm² in the last cycle, and counts from 0.15. It's unlimited, as in chemical vapour deposition, if it's over 30 or if a dose of the precursor by itself still deposits over a quarter as much after 200 to 1,900 s of it, on the shared steps, which lack any traps or routes that this cycle's add. That deposit may then still be changing, by tenfold or more. What one reactant deposits otherwise is named at about that share, and etching is a net loss of the metal. Such rates assume an endless supply of gas. Self-limited growth needn't be saturated, since the cycle may clear the residues that stop a reactant by itself. A window is where growth is self-limited, the metal's share of the deposit is within 9 at.% of the film's, the precursor doesn't go on depositing with its residues, and no foreign solid is named. One is named only if it's favoured at the end of every dose (in unlimited growth, of the precursor's), among the elements and the incomplete set of compounds, nearly all binary, that were calculated. The face also has to hold over one atom a nm² of each of its foreign elements, even if only in whole ligands, so a solid may be favoured within a window too. Of several, the one that gains most for each of its atoms is named, though another may be more stable. All four functionals put every checked deposition from a halide, a carbonyl or RuO4 too far uphill, by about half of its enthalpy's mean size, so a lack of growth, or etching, may be false even where they agree.", "doubt": "With O2 or O3 alone, all 12 checked published processes of Co, Cu, Ni and W gave oxides, which can't grow in these cycles, so the growth of metallic Ni is probably false. With no Hubbard U, rev-vdW-DF2 forms NiO from its elements with a static energy of -1.50 eV, 40% less in size than r²SCAN+rVV10's -2.51, so it may miss an oxide. The precursor's carbon has no sink in the model's main runs, so any that stays shuts the face, and limits the growth by assumption. A lack of deposition by the precursor alone, or a window's upper end, is therefore no sign that it's stable. In the other limit, if its carbon can also become graphite with no barrier, which may be too easy, the precursor alone first goes on depositing at 350 °C in rev-vdW-DF2. Only bare C atoms and chains become graphite, so any other fragments can jam the face, and delay that by over 100 K. NiO leaves as fast as its vapour pressure in the model allows at 550 to 650 °C in RPBE. That rate is an upper bound, and the pressure can be several powers of ten off, so any etching, onset or end of growth there is unsure. Near or below the simulated amounts of O*, DFT's layers rebuild the face or react, so their saturation is unsure, and a real face may go on reacting. Whether rev-vdW-DF2 has a window rests on which adsorbates are assumed to crowd each other.", "rev-vdW-DF2": {"outcomes": {"50 °C": "no growth of Ni, with solid NiO favoured", "75 to 125 °C": "no growth of Ni, with solid C favoured", "150 °C": "self-limited growth, with solid C favoured", "175 to 650 °C": "self-limited growth"}, "°C": [100, 150, 200, 250, 300, 350, 400], "Ni in a cycle": [0, 1.0, 1.9, 1.9, 1.9, 2.2, 2.3], "Ni from the precursor alone, with no sink for its carbon": [0, 0, 0, 0, 0, 0, 0], "Ni from the precursor alone, if its residues can form solids, and its carbon graphite, with no barrier": [0, 0, 0, 0, 0, 2.5, 3.4], "C left in broken ligands by its first dose": [21, 21, 20, 25, 25, 25, 25], "at_125_°C_where_the_cycles_give_no_growth": {"left_on_each_nm2": {"O*": 11, "NiO(EtCp)*": 2.3, "CCHC*": 0.19, "CHCCHC*": 0.081}}}, "r²SCAN+rVV10": {"outcomes": {"50 to 175 °C": "no growth of Ni, with solid NiO favoured", "200 °C": "self-limited growth, with solid C favoured", "225 to 650 °C": "self-limited growth"}, "°C": [100, 150, 200, 250, 300, 350, 400], "Ni in a cycle": [0, 0, 1.4, 1.9, 2.0, 2.2, 2.2], "Ni from the precursor alone, with no sink for its carbon": [0, 0, 0, 0, 0, 0, 0], "Ni from the precursor alone, if its residues can form solids, and its carbon graphite, with no barrier": [0, 0, 0, 0, 0, 2.5, 4.6], "earlier_cycles_that_did_grow_where_the_last_doesn't,_if_ten_or_more": {"175 °C": 11}, "C left in broken ligands by its first dose": [21, 21, 21, 25, 25, 25, 24], "at_175_°C_where_the_cycles_give_no_growth": {"left_on_each_nm2": {"O*": 12, "NiO(EtCp)*": 1.7, "CHCCHC*": 1.2}}}, "optB88-vdW": {"outcomes": {"50 to 150 °C": "no growth of Ni, with solid NiO favoured", "175 to 650 °C": "self-limited growth"}, "°C": [100, 150, 200, 250, 300, 350, 400], "Ni in a cycle": [0, 0, 1.9, 2.0, 2.0, 2.3, 2.4], "Ni from the precursor alone, with no sink for its carbon": [0, 0, 0, 0, 0, 0, 0], "Ni from the precursor alone, if its residues can form solids, and its carbon graphite, with no barrier": [0, 0, 0, 0, 0, 2.5, 2.8], "C left in broken ligands by its first dose": [21, 20, 19, 25, 25, 25, 25], "at_150_°C_where_the_cycles_give_no_growth": {"left_on_each_nm2": {"O*": 10, "NiO(EtCp)*": 2.2, "CCHC*": 0.21, "CHCCHC*": 0.11}}}, "RPBE": {"outcomes": {"50 to 200 °C": "no growth of Ni, with solid NiO favoured", "225 to 575 °C": "no growth of Ni", "600 to 650 °C": "etching"}, "°C": [100, 150, 200, 250, 300, 350, 400], "Ni in a cycle": [0, 0, 0, 0, 0, 0, 0], "Ni from the precursor alone, with no sink for its carbon": [0, 0, 0, 0, 0, 0, 0], "Ni from the precursor alone, if its residues can form solids, and its carbon graphite, with no barrier": [0, 0, 0, 0, 0, 0, 0], "C left in broken ligands by its first dose": [0, 0, 0, 0, 0, 0, 0], "at_400_°C_where_the_cycles_give_no_growth": {"left_on_each_nm2": {"O*": 5.8}}}, "rev-vdW-DF2, if every adsorbate crowds every other": {"50 to 100 °C": "no growth of Ni, with solid NiO favoured", "125 to 250 °C": "no growth of Ni, with solid C favoured", "275 to 375 °C": "self-limited growth, with solid C favoured", "400 °C": "no growth of Ni, with solid NiO favoured", "425 to 650 °C": "no growth of Ni"}}, "one_simulated_cycle": {"about": "Cycle 3 of rev-vdW-DF2's simulation at 300 °C, on each nm². Only the largest amounts are given.", "doses": [{"dose": "Ni(EtCp)2", "gases_given_off_less_taken_up": {"H2(g)": 11, "CO(g)": 4.5, "Ni(EtCp)2(g)": -1.9, "CO2(g)": 1.3, "H2O(g)": 0.8}, "left_after_its_purge": {"CCHCHCHC*": 3.9, "CO*": 0.99, "O*": 0.5, "CCHCCHC*": 0.12, "CCHCHC*": 0.09}}, {"dose": "O2", "gases_given_off_less_taken_up": {"O2(g)": -26, "CO2(g)": 22, "H2(g)": 4.6, "H2O(g)": 1.5}, "left_after_its_purge": {"O*": 9.5}}]}, "simulated_window_up_to_400_°C": {"rev-vdW-DF2": "175 to 400 °C", "r²SCAN+rVV10": "225 to 400 °C", "optB88-vdW": "175 to 400 °C", "RPBE": "none", "agreement": "The functionals disagree on whether there is one.", "rev-vdW-DF2, if every adsorbate crowds every other": "none", "what the precursor's own deposition leaves of each window if its carbon can also become graphite with no barrier": {"rev-vdW-DF2": "175 to 325 °C", "r²SCAN+rVV10": "225 to 300 °C", "optB88-vdW": "175 to 325 °C"}, "caveat": "Within rev-vdW-DF2's window, a long dose of the precursor by itself favours solid C. It might go on decomposing on that solid, which the model can't show, so a real window may end far lower.", "solids_within_a_cycle": "At 300 °C rev-vdW-DF2 favours solid C after Ni(EtCp)2, by 0.93 eV an atom; and NiO after O2, by 0.41 eV an atom. The model keeps such atoms on top, for another dose to remove, so a real film may be less pure, or that solid.", "self-limited growth, without the window's other conditions": {"rev-vdW-DF2": "150 to 400 °C", "r²SCAN+rVV10": "200 to 400 °C", "optB88-vdW": "175 to 400 °C", "RPBE": "none"}}}